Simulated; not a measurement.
{"film": "amorphous CaMgSi₂O₆", "guest": "Co", "method": "Plane-wave PAW DFT in our DFT code, at Γ, in fixed periodic cells with one added atom of the guest. Many starts were proposed by a learned potential, and r²SCAN found every structure here, with a cutoff of 330 eV, coarse grids and a held total spin. Energies are single points at those structures, with a free spin and the program's search for lower electronic states, in r²SCAN, r²SCAN+rVV10 and PBEsol at 570 eV, and in HSE06 and DD-PBE0 at 510 eV. (The cutoffs are smooth, and the program's warnings quote their upper ends, 10% higher.) Another method may prefer another site, spin or path than r²SCAN's. DD-PBE0 is PBE0 with 1/ε∞ of exact exchange, here 0.38. A full shell with a wide gap was tested for a magnetic state only in r²SCAN. There is no spin–orbit coupling, and no thermal or zero-point term. A cell's highest filled and lowest empty Kohn–Sham levels are given where they lie at the guest, shifted for its images, which can put them outside the gap.", "cells": "The film is modelled by 6 periodic cells, with no surface, which were chosen from 8 for a low energy, a wide gap and few dangling bonds. First the learned potential PET-MAD-S 1.6 quenched them from the melt at a median rate of about 70 K/ps, with springs to keep hot anions from pairing. r²SCAN, in an earlier build of our DFT code, then aged each by keeping whichever of over 100 local disturbances lowered it, and r²SCAN+rVV10 relaxed it to zero stress. This record uses 2 of them.", "check_against_measurements": "We found no measured energy of solution or charge level to check these against. Ten ions' bonds in silica, two silicate glasses and As₂Se₃ were a mean of 3.7% from those in X-ray absorption, and mostly too long, which missed our mark of 3%. The measured ions have compensating charges nearby, which these lack, and six are in a glass of another composition.", "known_errors": "Cells scatter by a median 0.14 eV, and in 10 trials another seed's first search moved the stablest energy by a mean of 0.15 eV (each about 6% of a typical one), and at worst by 0.65 eV. In cells four times as large, 9 energies at charge +1 moved by a mean of 0.02 eV (about 1%), 16 at +2 by 0.10 eV (2%), and 10 at higher charges by 0.25 eV (5%), and at worst by 0.53 eV. About a tenth of charged sites have a potential that is centred away from the guest, and can be further off. VASP's r²SCAN, at the same structures, differed from 21 energies of solution by a mean of 0.04 eV (1.5%). A search twice as hard found a site over 0.1 eV lower for 16 of 81 charges, and ended that much higher for 3. Real films have rarer and deeper sites, and other defects, than a few small cells do, and their density may differ.", "film_alone": {"atoms_in_a_cell": {"Ca": 11, "Mg": 11, "O": 66, "Si": 22}, "density_g_per_cm3": 2.88, "r²SCAN_permittivity_at_Γ_as_a_median_of_three_cells": {"static": 7.91, "optical": 2.63}, "gap_at_Γ_eV": {"r²SCAN": 4.8, "r²SCAN+rVV10": 4.7, "PBEsol": 4.13, "HSE06": 5.9, "DD-PBE0": 7.95}}, "definitions": "An energy of solution is that of moving one atom from its own crystal (ferromagnetic hcp Co, relaxed in each semilocal method on a dense mesh), or from the vacuum, to the lowest site found in a cell. Any electrons go to or from the middle of that method's gap. A real contact sets another Fermi level, and each eV higher adds the charge × 1 eV, so a negative energy needn't mean that the metal dissolves. A charge is the whole cell's, and needn't be the guest's oxidation state. Its images are corrected by Kumagai and Oba's scheme. Charges from −1 to +3 were tried. A learned potential relaxed over 100 starts in a cell, in its voids and its bonds, and at each charge r²SCAN relaxed the lowest few and some others. In cell 1 r²SCAN also started from low sites found there for Ti and Mo. In cell 2 r²SCAN also started from low sites found there for Mo, Ir and Zn. The guest replaces no atom, so a slow reaction with the film could end lower. A charge has values only if r²SCAN leaves no loose electron, hole or spin in the film in at least half of the cells, though the film's own bonds may take up or give a pair of electrons. A level under 0 or over the gap lies in a band. Two of the film's atoms count as bonded up to 0.33 Å over their covalent radii's sum, unless both are Si, Ge, B or P and they share two or more N, O or C neighbours. A bond is listed as broken or made only if their distance also changes by over 0.5 Å, and a metal's contacts with metals, Si or Ge aren't listed.", "stablest_charge_at_mid-gap": {"r²SCAN": "+2", "r²SCAN+rVV10": "+2", "PBEsol": "+2", "HSE06": "+2", "DD-PBE0": "+2"}, "its_mean_energy_of_solution_eV": {"from_its_crystal": {"r²SCAN+rVV10": 0.86, "PBEsol": 1.96}, "from_the_free_atom": {"r²SCAN": -3.65, "r²SCAN+rVV10": -4.03, "PBEsol": -3.86, "HSE06": -3.79, "DD-PBE0": -4.29}}, "references'_moments_μB": {"the_free_atom": 3.0, "an_atom_of_its_crystal": {"r²SCAN": 1.8, "r²SCAN+rVV10": 1.7, "PBEsol": 1.6}}, "mean_charge_levels_over_the_valence_edge_eV": {"r²SCAN": {"+3/+2": 0.28, "+2/+1": 2.94, "+1/0": 3.24, "0/−1": 3.75}, "r²SCAN+rVV10": {"+3/+2": 0.29, "+2/+1": 2.91, "+1/0": 3.23, "0/−1": 3.73}, "PBEsol": {"+3/+2": 0.35, "+2/+1": 2.49, "+1/0": 2.54, "0/−1": 3.4}, "HSE06": {"+3/+2": 0.69, "+2/+1": 4.08, "+1/0": 4.18, "0/−1": 4.7}, "DD-PBE0": {"+3/+2": 1.65, "+2/0": 5.59, "0/−1": 6.07}}, "methods_agree_on": {"the_stablest_charge": true, "the_sign_from_its_crystal": true, "the_sign_from_the_free_atom": true}, "by_charge": {"−1": {"mean_from_its_crystal_eV": {"r²SCAN": 3.69, "r²SCAN+rVV10": 3.68, "PBEsol": 4.2}, "mean_from_the_free_atom_eV": {"r²SCAN+rVV10": -1.21, "PBEsol": -1.62, "HSE06": 0.33, "DD-PBE0": 1.03}, "r²SCAN_lowest_sites": {"cell 1": {"from_its_crystal_eV": 3.82, "charge_correction_in_that_eV": 0.16, "film's_bonds_changed": {"broken": {"Ca–O": 19, "Mg–O": 12, "Si–O": 4}, "made": {"Ca–O": 18, "Mg–O": 14, "Si–O": 3}}, "neighbours_Å": "O 1.93, O 2.00, Si 2.17", "guest's_Bader_charge_e": 0.3, "cell's_moment_μB": 2.0, "guest's_Hirshfeld_moment_μB": 1.8, "highest_filled_level": {"over_the_film's_valence_edge_eV": 3.61, "share_on_the_guest": 0.47}, "atoms_within_3.6_Å_of_the_guest_xyz": "O -0.29 -1.73 -0.79; O 1.63 1.01 0.57; Si -1.83 0.70 -0.95; O -2.32 -0.63 1.35; Si 2.82 0.40 -0.39; Ca 0.74 -0.84 -2.67; O 2.52 -1.02 -1.05; Mg -2.07 -2.09 -0.04; O -0.41 0.74 2.88; Ca 0.67 3.04 -0.24; O -2.90 -0.56 -1.21; Si -1.67 -0.29 2.77; O -1.61 1.26 -2.56; O 1.87 -2.39 1.36; Mg 0.83 -1.60 2.90; Mg 1.75 1.47 2.54; O -2.89 1.84 -0.28"}, "cell 2": {"from_its_crystal_eV": 3.57, "charge_correction_in_that_eV": 0.21, "film's_bonds_changed": {"broken": {"Ca–O": 2, "Mg–O": 3, "Si–O": 3}, "made": {"Ca–O": 2, "Mg–O": 6, "Si–O": 1}}, "neighbours_Å": "O 2.05, O 2.11, Si 2.20, O 2.47", "guest's_Bader_charge_e": 0.51, "cell's_moment_μB": 2.0, "guest's_Hirshfeld_moment_μB": 1.83, "highest_filled_level": {"over_the_film's_valence_edge_eV": 3.73, "share_on_the_guest": 0.89}, "atoms_within_3.6_Å_of_the_guest_xyz": "O -1.06 0.33 1.73; O -0.34 1.97 -0.68; Si 1.80 -0.87 0.91; O 1.06 0.18 -2.22; O -0.72 -2.45 0.28; Si -0.24 1.65 2.16; Si 2.54 0.07 -1.57; O 1.06 2.36 1.60; O 2.82 -1.26 -0.59; Mg 1.31 2.84 -0.34; Si -1.78 2.30 -1.23; Ca -0.75 -0.89 -2.96; O 2.82 1.39 -0.55; O 1.66 -2.42 1.50; O -2.01 1.21 -2.45; O -2.88 1.87 -0.04; Mg -0.34 -2.68 2.29; O 2.95 -0.26 1.96"}}}, "0": {"mean_from_its_crystal_eV": {"r²SCAN": 2.35, "r²SCAN+rVV10": 2.3, "PBEsol": 2.86}, "mean_from_the_free_atom_eV": {"r²SCAN": -2.28, "r²SCAN+rVV10": -2.59, "PBEsol": -2.96, "HSE06": -1.42, "DD-PBE0": -1.06}, "r²SCAN_lowest_sites": {"cell 1": {"from_its_crystal_eV": 2.39, "film's_bonds_changed": {"broken": {"Ca–O": 19, "Mg–O": 12, "Si–O": 4}, "made": {"Ca–O": 19, "Mg–O": 14, "Si–O": 3}}, "neighbours_Å": "O 1.78, O 1.93, Si 2.19", "guest's_Bader_charge_e": 0.38, "cell's_moment_μB": 1.0, "guest's_Hirshfeld_moment_μB": 1.1, "highest_filled_level": {"over_the_film's_valence_edge_eV": 2.38, "share_on_the_guest": 0.75}, "lowest_empty_level": {"over_the_film's_valence_edge_eV": 4.25, "share_on_the_guest": 0.43}, "atoms_within_3.6_Å_of_the_guest_xyz": "O -0.54 -1.50 -0.79; O 1.35 1.27 0.55; Si -1.92 0.69 -0.78; O 2.26 -0.79 -0.96; Si 2.62 0.65 -0.33; O -2.45 -0.40 1.46; Ca 0.67 -0.67 -2.75; Mg -2.26 -1.98 0.17; O 1.65 -2.16 1.41; O -1.56 1.24 -2.35; O -0.51 0.91 3.00; O -3.07 -0.45 -1.03; Ca 1.07 -3.09 -0.85; Si -1.79 -0.08 2.88; Mg 0.69 -1.40 3.02; O -2.78 1.96 -0.09; Ca 0.60 3.40 -0.12; Mg 1.63 1.66 2.63"}, "cell 2": {"from_its_crystal_eV": 2.31, "film's_bonds_changed": {"broken": {"Ca–O": 2, "Mg–O": 3, "Si–O": 3}, "made": {"Ca–O": 5, "Mg–O": 6, "Si–O": 1}}, "neighbours_Å": "O 1.99, O 1.99, O 2.06, Si 2.33, O 2.45", "guest's_Bader_charge_e": 1.06, "cell's_moment_μB": 3.0, "guest's_Hirshfeld_moment_μB": 2.52, "highest_filled_level": {"over_the_film's_valence_edge_eV": 2.09, "share_on_the_guest": 0.3}, "lowest_empty_level": {"over_the_film's_valence_edge_eV": 3.7, "share_on_the_guest": 0.85}}}}, "+1": {"mean_from_its_crystal_eV": {"r²SCAN+rVV10": 1.42, "PBEsol": 2.39}, "mean_from_the_free_atom_eV": {"r²SCAN": -3.11, "r²SCAN+rVV10": -3.47, "PBEsol": -3.43, "HSE06": -2.65, "DD-PBE0": -2.63}, "r²SCAN_lowest_sites": {"cell 1": {"charge_correction_in_that_eV": 0.25, "film's_bonds_changed": {"broken": {"Ca–O": 2}, "made": {"Ca–O": 2}}, "neighbours_Å": "O 2.00, O 2.09, O 2.15, O 2.37", "guest's_Bader_charge_e": 0.78, "cell's_moment_μB": 2.0, "guest's_Hirshfeld_moment_μB": 1.91, "highest_filled_level": {"over_the_film's_valence_edge_eV": 2.97, "share_on_the_guest": 0.89}}, "cell 2": {"charge_correction_in_that_eV": 0.13, "film's_bonds_changed": {"broken": {"Ca–O": 7, "Mg–O": 2, "Si–O": 1}, "made": {"Ca–O": 8, "Mg–O": 4, "Si–O": 1}}, "neighbours_Å": "O 1.88, O 1.93, O 2.23", "guest's_Bader_charge_e": 0.75, "cell's_moment_μB": 2.0, "guest's_Hirshfeld_moment_μB": 1.9, "highest_filled_level": {"over_the_film's_valence_edge_eV": 2.46, "share_on_the_guest": 0.88}, "atoms_within_3.6_Å_of_the_guest_xyz": "O -1.82 -0.48 -0.07; O 1.84 0.38 -0.42; O 0.53 -1.96 0.90; O -1.01 1.98 -1.76; Ca 0.95 0.68 -2.61; O 0.50 -1.91 -2.26; Ca 0.31 -0.81 2.89; Mg 2.76 -1.21 0.19; Si 2.39 1.93 -0.16; O -0.83 1.25 2.88; Si -3.25 0.05 0.42; Ca -1.86 -2.74 0.39; O 2.03 2.37 1.34; O -1.42 -0.42 -3.08; Mg -2.57 0.86 -2.16; Si 1.06 -3.35 0.31; Si -1.03 -1.96 -2.80; O 1.82 2.71 -1.48; O -0.98 3.40 0.61"}}}, "+2": {"mean_from_its_crystal_eV": {"r²SCAN+rVV10": 0.86, "PBEsol": 1.96}, "mean_from_the_free_atom_eV": {"r²SCAN": -3.65, "r²SCAN+rVV10": -4.03, "PBEsol": -3.86, "HSE06": -3.79, "DD-PBE0": -4.29}, "r²SCAN_lowest_sites": {"cell 1": {"from_its_crystal_eV": 0.85, "charge_correction_in_that_eV": 0.83, "film's_bonds_changed": {"broken": {"Ca–O": 21, "Mg–O": 12, "Si–O": 3}, "made": {"Ca–O": 18, "Mg–O": 12, "Si–O": 3}}, "neighbours_Å": "O 1.90, O 1.96, O 2.06, O 2.11, O 2.25", "guest's_Bader_charge_e": 1.33, "cell's_moment_μB": 3.0, "guest's_Hirshfeld_moment_μB": 2.62, "highest_filled_level": {"over_the_film's_valence_edge_eV": 0.8, "share_on_the_guest": 0.84}, "lowest_empty_level": {"over_the_film's_valence_edge_eV": 2.88, "share_on_the_guest": 0.86}, "atoms_within_3.6_Å_of_the_guest_xyz": "O -0.77 0.56 -1.64; O 1.01 -1.27 1.11; O -1.92 -0.26 0.68; O 1.22 1.72 0.09; O 1.75 -0.43 -1.35; Si 2.37 0.99 -0.87; O -0.60 0.94 2.63; Si -1.92 0.04 2.28; Si -2.32 1.00 -1.68; Mg 1.46 1.71 2.11; Si 0.67 -2.87 1.02; Mg -2.43 -1.93 -0.27; O -0.63 -3.13 0.08; Mg 0.35 -1.09 3.00; Ca 0.53 -0.26 -3.36"}, "cell 2": {"charge_correction_in_that_eV": 0.69, "film's_bonds_changed": {"broken": {"Ca–O": 12, "Mg–O": 7, "Si–O": 1}, "made": {"Ca–O": 14, "Mg–O": 9, "Si–O": 1}}, "neighbours_Å": "O 1.86, O 1.96, O 1.98, O 2.13", "guest's_Bader_charge_e": 1.33, "cell's_moment_μB": 3.0, "guest's_Hirshfeld_moment_μB": 2.62, "highest_filled_level": {"over_the_film's_valence_edge_eV": 0.8, "share_on_the_guest": 0.81}, "lowest_empty_level": {"over_the_film's_valence_edge_eV": 3.18, "share_on_the_guest": 0.8}}}}, "+3": {"mean_from_the_free_atom_eV": {"r²SCAN+rVV10": -1.97, "PBEsol": -2.15, "DD-PBE0": -1.96}, "r²SCAN_lowest_sites": {"cell 1": {"charge_correction_in_that_eV": 2.01, "film's_bonds_changed": {"broken": {"Ca–O": 22, "Mg–O": 12, "Si–O": 4}, "made": {"Ca–O": 21, "Mg–O": 12, "Si–O": 4}}, "neighbours_Å": "O 1.73, O 1.93, O 1.97, O 2.06, O 2.09", "guest's_Bader_charge_e": 1.58, "cell's_moment_μB": 4.0, "guest's_Hirshfeld_moment_μB": 2.93, "highest_filled_level": {"over_the_film's_valence_edge_eV": -0.91, "share_on_the_guest": 0.34}, "lowest_empty_level": {"over_the_film's_valence_edge_eV": 0.57, "share_on_the_guest": 0.72}, "atoms_within_3.6_Å_of_the_guest_xyz": "O -0.81 -1.12 -1.04; O 0.76 -1.06 1.43; O 0.84 1.75 0.30; O 1.79 -0.19 -1.00; O -1.73 0.87 0.78; Si 2.23 1.27 -0.45; Si -2.71 1.09 -0.57; O -1.91 1.41 -1.96; Mg -2.43 -1.92 0.15; Ca 0.60 -0.36 -3.03; Si 0.47 -2.69 1.58; Si -2.05 0.61 2.43; Mg 0.11 -0.63 3.28; O -1.81 -0.96 2.69; Ca 3.03 -1.43 0.59; O -0.84 -3.20 0.80; Ca 0.49 -3.25 -1.20"}, "cell 2": {"charge_correction_in_that_eV": 1.63, "film's_bonds_changed": {"broken": {"Ca–O": 13, "Mg–O": 6, "Si–O": 2}, "made": {"Ca–O": 13, "Mg–O": 9, "Si–O": 1}}, "neighbours_Å": "O 1.76, O 1.83, O 1.92, O 2.05", "guest's_Bader_charge_e": 1.65, "cell's_moment_μB": 4.0, "guest's_Hirshfeld_moment_μB": 3.0, "lowest_empty_level": {"over_the_film's_valence_edge_eV": -0.1, "share_on_the_guest": 0.71}}}}}, "doubts": ["Some of these results are doubtful; see the notes after them."], "notes_on_the_results": {"doubts": ["At charge 0, the cells' sites rank quite differently in PBEsol and DD-PBE0 than in r²SCAN, so the mean there is probably too high, and its levels unsure.", "At charge +1 in cell 2, the film ends 0.24 eV lower in r²SCAN once the guest is taken out again, and that gain isn't counted."]}, "run_times": ["the guest's starting places, by geometry alone, 2 runs: 10 to 11 s each on 4 vCPUs (AMD EPYC).", "relaxations with a learned potential, and not DFT, 20 runs (111 atoms): 7 to 32 s each on one shared H100.", "relaxations at each charge, in r²SCAN at the searches' cutoff, in our DFT code, 2 runs (111 atoms): 325 to 336 s each on one H200.", "relaxations at each charge, in r²SCAN at the searches' cutoff, in our DFT code, 12 runs (111 atoms): 429 to 4,082 s each on 4 vCPUs (AMD EPYC, AMD EPYC 9755).", "relaxations of the film with the guest taken out, in r²SCAN at the searches' cutoff, in our DFT code, 5 runs (110 atoms): 139 to 497 s each on 4 vCPUs (AMD EPYC, AMD EPYC 9755).", "single points in r²SCAN, with the search for lower states, in our DFT code, 5 runs (110 atoms): 51 to 234 s each on 8 vCPUs (AMD EPYC, AMD EPYC 9755).", "single points in r²SCAN, then r²SCAN+rVV10, then PBEsol, with the search for lower states, in our DFT code, 12 runs (110 to 111 atoms): 50 to 498 s each on 8 vCPUs (AMD EPYC, AMD EPYC 9755, Intel Xeon).", "single points in HSE06, then DD-PBE0, with the search for lower states, in our DFT code, 8 runs (110 to 111 atoms): 20 to 57 s each on one H200.", "single points in HSE06, then DD-PBE0, with the search for lower states, in our DFT code, 4 runs (111 atoms): 37 to 53 s each on one H100.", "the free atom in r²SCAN, in our DFT code (1 atoms): 367 s on 8 vCPUs (AMD EPYC).", "the free atom in r²SCAN+rVV10, in our DFT code (1 atoms): 169 s on 8 vCPUs (AMD EPYC).", "the free atom in PBEsol, in our DFT code (1 atoms): 37 s on 8 vCPUs (AMD EPYC).", "the free atom in HSE06, in our DFT code (1 atoms): 197 s on 8 vCPUs (AMD EPYC).", "the free atom in DD-PBE0, in our DFT code (1 atoms): 213 s on 8 vCPUs (AMD EPYC).", "the guest's own crystal, relaxed in r²SCAN, in our DFT code (2 atoms): 24 s on 8 vCPUs (AMD EPYC).", "the guest's own crystal, relaxed in r²SCAN+rVV10, in our DFT code (2 atoms): 17 s on 8 vCPUs (AMD EPYC).", "the guest's own crystal, relaxed in PBEsol, in our DFT code (2 atoms): 10 s on 8 vCPUs (AMD EPYC)."]}